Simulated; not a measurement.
{"formula": "Sc5ZrZn4", "space_group": "P4/mmm", "property": "relaxed structure and formation energy", "method": {"name": "r²SCAN", "program": "dft", "known_error": "On alloys and other crystals with few anions or none in our tests, it missed measured formation enthalpies by 0.05 eV per atom and volumes by 1.5% on average. Its competing phases and elements may have used any of our builds. Put on one zero, their energies agreed within 0.13 meV per atom in nine of ten, but about one magnetic run in fifty ended in another state."}, "notes": ["A learned potential took the relaxation's first steps, and DFT finished it. No distortion of lower symmetry was looked for, except any that an order of spins or orbitals brings, so the crystal may be unstable against one.", "The hull is built from a list of measured and predicted phases of these elements, in the same method. Most of those were relaxed by a learned potential and then loosely by DFT, which in a few left the potential's cell as it was.", "In our tests the cohesive energies of 22 transition metals missed by 0.4 eV per atom on average, and a compound carries its elements' errors in proportion.", "The states at the Fermi level are averaged over about 0.1 eV.", "A label such as Sc1 counts that element's sites, in the structure's order.", "The formation energy is relative to hcp Sc (ferromagnetic in r²SCAN, unlike the real metal; the moments lower that metal by about 40 meV per Sc atom), ω-Zr (lower in r²SCAN than its usual form) and hcp Zn.", "Our list of phases has no other structure of this formula, so none was compared."], "values": {"formation_energy_eV_per_atom": -0.317, "energy_above_hull_meV_per_atom": 18, "cohesive_energy_eV_per_atom": 3.49, "band_gap_eV": 0.0, "states_at_fermi_level_per_eV_per_atom": 0.86, "unenhanced_sommerfeld_coefficient_mJ_per_K2_per_mol_of_atoms": 2.04, "density_g_per_cm3": 4.89, "volume_Å3_per_atom": 19.6, "magnetic_order": "none", "dimensions_of_bonding": 3, "is_polar": false, "nearest_neighbours_Å": {"Sc–Zn": 2.87, "Sc–Zr": 3.22}, "neighbours": {"Sc1": "8 Zn at 2.88 Å and 6 Sc (4 at 3.30 and 2 at 3.37 Å)", "Sc2": "8 Zn (4 at 2.87 and 4 at 2.88 Å) and 6 Sc (4 at 3.30, 1 at 3.37 and 1 at 3.42 Å)", "Sc3": "4 Zn at 2.90 Å, 4 Zr at 3.22 Å and 5 Sc (4 at 3.30 and 1 at 3.42 Å)", "Zr": "8 Sc at 3.22 Å and 4 Zr at 3.30 Å [cuboctahedron]", "Zn1": "8 Sc (4 at 2.87 and 4 at 2.88 Å) and 6 Zn (4 at 3.30, 1 at 3.37 and 1 at 3.39 Å)", "Zn2": "8 Sc (4 at 2.88 and 4 at 2.90 Å) and 5 Zn (4 at 3.30 and 1 at 3.37 Å)"}, "shortest_distances_of_other_pairs_Å": {"Zr–Zn": 3.95}, "lowest_mixture_of_other_formulas": [{"formula": "ScZn", "space_group": "Pm-3m", "share_of_atoms": 0.625, "formation_energy_eV_per_atom": -0.407, "structure_is_from": "the Materials Project"}, {"formula": "Sc2Zn", "space_group": "Pnma", "share_of_atoms": 0.263, "formation_energy_eV_per_atom": -0.295, "structure_is_from": "OQMD"}, {"formula": "ScZr8", "space_group": "P6/mmm", "share_of_atoms": 0.113, "formation_energy_eV_per_atom": -0.02, "structure_is_by_analogy": true}], "energy_above_that_mixture_meV_per_atom": 18}, "structure": {"cell": {"a": 3.297, "c": 18.029}, "sites": [["Sc", "1a", 0, 0, 0], ["Sc", "2g", 0, 0, 0.1868], ["Sc", "2g", 0, 0, 0.3767], ["Zr", "1d", 0.5, 0.5, 0.5], ["Zn", "2h", 0.5, 0.5, 0.0941], ["Zn", "2h", 0.5, 0.5, 0.2808]], "relaxed_in": "r²SCAN", "before_relaxation": {"source": "a calculated one from the Alexandria database", "space_group": "P4/mmm", "cell": {"a": 3.3, "c": 18.198}, "sites": [["Sc", "1a", 0, 0, 0], ["Sc", "2g", 0, 0, 0.1868], ["Sc", "2g", 0, 0, 0.3796], ["Zr", "1d", 0.5, 0.5, 0.5], ["Zn", "2h", 0.5, 0.5, 0.0942], ["Zn", "2h", 0.5, 0.5, 0.282]]}}, "notes_on_the_results": {"notes": ["No lower state came from starting with parallel spins. The first, coarse run had moments, which died in the relaxation."]}, "run_times": {"relaxation_and_ground_state": ["The learned potential PET-MAD, first guess at the structure, which DFT may not use (10 atoms): 10 s on 4 vCPUs (AMD EPYC).", "r²SCAN single point, 5 runs (10 atoms): from 11 s (162 k-points, light settings) to 20 s (484 k-points) on 4 vCPUs (AMD EPYC), summing to 80 s.", "r²SCAN relaxation, 2 runs (10 atoms, 256 k-points, spin-polarised): 16 s (4 steps) and 20 s (5 steps) on 16 vCPUs (AMD EPYC).", "r²SCAN single point with band energies (10 atoms, 288 k-points, bands at 141 k-points): 20 s on 16 vCPUs (AMD EPYC).", "Together these used 21 vCPU-minutes."]}}